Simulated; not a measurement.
{"formula": "TiNi2Si2", "space_group": "I4/mmm", "property": "magnetic ground state among collinear orders", "method": {"name": "r²SCAN", "program": "dft", "known_error": "On metals of V to Ni other than oxides and halides in our tests, it told rightly whether a magnet has a net moment or is an antiferromagnet in 82 of 96, made strong magnets' net moments 14% too large on average, and gave moments to 13 of 22 that have no magnetic order. Its competing phases and elements may have used any of our builds. Put on one zero, their energies agreed within 0.13 meV per atom in nine of ten, but about one magnetic run in fifty ended in another state."}, "notes": ["The moments are spins alone, and a site's is that within a sphere whose radius is about 0.4 of its atom's shortest bond.", "Moments that are too large can reverse the polarisation's sign, as they do in iron.", "In our tests r²SCAN made most magnetic metals' net moments too large, a few by over half. A weak moment can be several times too large, and even a large one may not be real."], "caution": "Some of these results are doubtful; see the notes after them.", "values": {"magnetic_order": "ferromagnetic", "kind_of_order_is_decided_in_this_method": false, "net_moment_μB_per_formula_unit": 0.36, "magnetisation_T": 0.066, "site_moments_μB": {"Ti": 0.11, "Ni": 0.12}, "spin_polarisation_at_fermi_level_percent": -15, "list_of_orders": [{"order": "parallel spins", "energy_meV_per_magnetic_atom": 0}, {"order": "no moments", "energy_meV_per_magnetic_atom": 1.3}]}, "structure": {"cell": {"a": 3.586, "c": 9.898}, "sites": [["Ti", "2a", 0, 0, 0], ["Ni", "4d", 0, 0.5, 0.25], ["Si", "4e", 0, 0, 0.3858]], "relaxed_in": "r²SCAN", "starting_structure": "a calculated one from the Alexandria database"}, "ground_state": {"method": "r²SCAN", "program": "dft", "energy_above_hull_meV_per_atom": 75}, "notes_on_the_results": {"notes": ["By their coarse meshes of k-points, the list's energies can be several meV off.", "The polarisation is averaged over about 0.1 eV, and is negative since it favours the minority spin.", "The magnetic order is undecided, since the lowest states are too close to rank with confidence. One of them has no moments, and the values are for another. DFT often gives a metal weak moments that the real one lacks, so this one's may not be real.", "This is the lowest state found from ten collinear starts. The list's distances and energies, per Ti or Ni atom, are from rougher runs with fewer k-points, on the structure relaxed from parallel spins. With the two compared states relaxed and with the full k-points, the best other state lies 0.7 meV per Ti or Ni atom higher."]}}